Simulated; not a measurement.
{"formula": "YTiMnGe2", "space_group": "I-4m2", "property": "magnetic ground state among collinear orders", "method": {"name": "r²SCAN", "program": "dft", "known_error": "On metals of V to Ni other than oxides and halides in our tests, it told rightly whether a magnet has a net moment or is an antiferromagnet in 82 of 96, made strong magnets' net moments 14% too large on average, and gave moments to 13 of 22 that have no magnetic order. Its competing phases and elements may have used any of our builds. Put on one zero, their energies agreed within 0.13 meV per atom in nine of ten, but about one magnetic run in fifty ended in another state."}, "notes": ["The moments are spins alone, and a site's is that within a sphere whose radius is about 0.4 of its atom's shortest bond.", "Plain r²SCAN's moments in the antiferromagnetic metals that we tested were about right where the measured ones are large, but 1 to 2 μB too high where those are about 2 μB or less. Plain r²SCAN also gives moments, small or large, to many metals that have no magnetic order."], "caution": "Some of these results are doubtful; see the notes after them.", "values": {"magnetic_order": "antiferromagnetic", "kind_of_order_is_decided_in_this_method": true, "net_moment_μB_per_formula_unit": 0.0, "site_moments_μB": {"Ti": [0.67, -0.67], "Mn": [3.39, -3.39]}, "list_of_orders": [{"order": "the ground state's order (spins opposed in none of the Mn–Mn pairs at 4.03 Å and all at 6.35 Å)", "energy_meV_per_magnetic_atom": -4.7}, {"order": "parallel spins on Mn with Ti opposed", "energy_meV_per_magnetic_atom": 0}, {"order": "spins opposed in none of the Mn–Mn pairs at 4.03 Å and half at 6.35 Å", "energy_meV_per_magnetic_atom": 4.3}, {"order": "spins opposed in 1/4 of the Mn–Mn pairs at 4.03 Å and 3/4 at 6.35 Å", "energy_meV_per_magnetic_atom": 72}, {"order": "spins opposed in all of the Mn–Mn pairs at 4.03 Å and half at 6.35 Å", "energy_meV_per_magnetic_atom": 218}]}, "structure": {"cell": {"a": 4.029, "c": 11.423}, "sites": [["Y", "2a", 0, 0, 0], ["Ti", "2c", 0, 0.5, 0.25], ["Mn", "2d", 0, 0.5, 0.75], ["Ge", "4e", 0, 0, 0.3894]], "relaxed_in": "r²SCAN", "starting_structure": "a calculated one from the Alexandria database"}, "ground_state": {"method": "r²SCAN", "program": "dft", "energy_above_hull_meV_per_atom": 54}, "notes_on_the_results": {"notes": ["By their coarse meshes of k-points, the list's energies can be several meV off.", "Spins are parallel out to 5.70 Å, and opposed in all of the Mn–Mn pairs at 6.38 Å and in none at 8.06 Å. The spins form alternating (001) layers, 5.7 Å apart.", "This is the lowest state found from seven collinear starts. The list's distances and energies, per Mn, are from rougher runs with fewer k-points, on the structure relaxed from parallel spins. With the two compared states relaxed and with the full k-points, this state lies 7.4 meV per Mn below the state whose large Mn spins are parallel. The list leaves out further states, from +177 up."]}}